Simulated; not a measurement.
{"series": "Core levels after adsorption of HI on Ru(0001)", "what_changes": "how the surface is ended", "about": "These values are gathered from the members' own records, and the series may have further members that aren't given here. A pair of members is compared in the methods that have both. The methods disagree on it if two put it in opposite orders, each by more than any stated margin, and it's otherwise too close to tell if one is within that margin. Signs are counted likewise. A percentage is null where the mean size is within the margin. Agreement between methods doesn't show that they're right.", "quantities": [{"quantity": "I 3d5/2 binding energy from the Fermi level, in eV", "methods_and_checks": ["Plane-wave PAW DFT in VASP 6.6.1, as the difference of total energies with and without a core hole, corrected on a surface for the hole's periodic images. Each functional takes the same structure, which r²SCAN+rVV10 in our DFT code relaxed, mostly from a learned potential's proposal. Each element's binding energies are tied to one measured line, so the functionals' agreement on their size shows little, and it's their changes between members that test them. The runs have a frozen core, and on our test molecules r²SCAN's 2p shifts of Al, Si, P and S were on average 6 to 7% larger than all-electron PySCF's, by up to 0.6 eV, and some metals' were off by as large a share or more. A small shift whose initial- and final-state parts nearly cancel can be off by a larger one. A member with unlike atoms of an element gives the sort that its note names. Unless the quantity names an element, that atom can be of another element from one member to the next, as the one that binds comes first. Outside metals each face has its own zero, its vacuum level, so a change of binding energy between faces includes that of their potentials, and spectra wouldn't show it as it stands. Members can differ in their site and coverage, and their own records have the known errors."], "members": [{"member": "bare Ru(0001)", "note": "3d5/2 of I in HI, bonded to H, and to Ru of the surface; its sort is unchecked against measurements", "r²SCAN": 620.73, "RPBE": 620.67, "PBEsol": 620.63}, {"member": "Ru(0001), with a quarter layer of O in hcp hollows (2×2)", "note": "3d5/2 of I in HI, bonded to H, and to Ru of the surface; its sort is unchecked against measurements", "r²SCAN": 620.76, "RPBE": 620.74, "PBEsol": 620.68}], "agreement": {"margin": 0.1, "all methods": {"on_each_member's_sign": {"agree": 2, "disagree": 0}, "on_each_pair's_order": {"agree": 0, "disagree": 0, "too_close_to_tell": 1}}, "RPBE against r²SCAN": {"on_each_member's_sign": {"agree": 2, "disagree": 0}, "on_each_pair's_order": {"agree": 0, "disagree": 0, "too_close_to_tell": 1}, "mean_difference": -0.04, "mean_absolute_difference_as_percent_of_the_mean_size": 0.0, "mean_absolute_difference_in_changes_between_members_as_percent_of_their_mean_size": null}, "PBEsol against r²SCAN": {"on_each_member's_sign": {"agree": 2, "disagree": 0}, "on_each_pair's_order": {"agree": 0, "disagree": 0, "too_close_to_tell": 1}, "mean_difference": -0.09, "mean_absolute_difference_as_percent_of_the_mean_size": 0.0, "mean_absolute_difference_in_changes_between_members_as_percent_of_their_mean_size": null}}}, {"quantity": "shift from free HI's I bonded to H, in eV", "methods_and_checks": ["Plane-wave PAW DFT in VASP 6.6.1, as the difference of total energies with and without a core hole, corrected on a surface for the hole's periodic images. Each functional takes the same structure, which r²SCAN+rVV10 in our DFT code relaxed, mostly from a learned potential's proposal. Each element's binding energies are tied to one measured line, so the functionals' agreement on their size shows little, and it's their changes between members that test them. The runs have a frozen core, and on our test molecules r²SCAN's 2p shifts of Al, Si, P and S were on average 6 to 7% larger than all-electron PySCF's, by up to 0.6 eV, and some metals' were off by as large a share or more. A small shift whose initial- and final-state parts nearly cancel can be off by a larger one. A member with unlike atoms of an element gives the sort that its note names. Unless the quantity names an element, that atom can be of another element from one member to the next, as the one that binds comes first. Outside metals each face has its own zero, its vacuum level, so a change of binding energy between faces includes that of their potentials, and spectra wouldn't show it as it stands. Members can differ in their site and coverage, and their own records have the known errors."], "members": [{"member": "bare Ru(0001)", "note": "3d5/2 of I in HI, bonded to H, and to Ru of the surface; counted from free HI's I bonded to H; its sort is unchecked against measurements", "r²SCAN": -1.78, "RPBE": -2.02, "PBEsol": -1.75}, {"member": "Ru(0001), with a quarter layer of O in hcp hollows (2×2)", "note": "3d5/2 of I in HI, bonded to H, and to Ru of the surface; counted from free HI's I bonded to H; its sort is unchecked against measurements", "r²SCAN": -1.59, "RPBE": -1.8, "PBEsol": -1.57}], "agreement": {"margin": 0.1, "all methods": {"on_each_member's_sign": {"agree": 2, "disagree": 0}, "on_each_pair's_order": {"agree": 1, "disagree": 0}}, "RPBE against r²SCAN": {"on_each_member's_sign": {"agree": 2, "disagree": 0}, "on_each_pair's_order": {"agree": 1, "disagree": 0}, "mean_difference": -0.225, "mean_absolute_difference_as_percent_of_the_mean_size": 13.4, "mean_absolute_difference_in_changes_between_members_as_percent_of_their_mean_size": 15.8}, "PBEsol against r²SCAN": {"on_each_member's_sign": {"agree": 2, "disagree": 0}, "on_each_pair's_order": {"agree": 1, "disagree": 0}, "mean_difference": 0.025, "mean_absolute_difference_as_percent_of_the_mean_size": 1.5, "mean_absolute_difference_in_changes_between_members_as_percent_of_their_mean_size": 5.3}}}, {"quantity": "shift from the substrate's own line, of a surface atom that the species has changed, in eV", "methods_and_checks": ["Plane-wave PAW DFT in VASP 6.6.1, as the difference of total energies with and without a core hole, corrected on a surface for the hole's periodic images. Each functional takes the same structure, which r²SCAN+rVV10 in our DFT code relaxed, mostly from a learned potential's proposal. Each element's binding energies are tied to one measured line, so the functionals' agreement on their size shows little, and it's their changes between members that test them. The runs have a frozen core, and on our test molecules r²SCAN's 2p shifts of Al, Si, P and S were on average 6 to 7% larger than all-electron PySCF's, by up to 0.6 eV, and some metals' were off by as large a share or more. A small shift whose initial- and final-state parts nearly cancel can be off by a larger one. A member with unlike atoms of an element gives the sort that its note names. Unless the quantity names an element, that atom can be of another element from one member to the next, as the one that binds comes first. Outside metals each face has its own zero, its vacuum level, so a change of binding energy between faces includes that of their potentials, and spectra wouldn't show it as it stands. Members can differ in their site and coverage, and their own records have the known errors."], "members": [{"member": "bare Ru(0001)", "note": "3d5/2 of surface Ru bonded to 9 Ru, and to I of the species; its sort is unchecked against measurements", "r²SCAN": -0.31, "RPBE": -0.29, "PBEsol": -0.27}, {"member": "Ru(0001), with a quarter layer of O in hcp hollows (2×2)", "note": "3d5/2 of surface Ru bonded to 9 Ru, and to I of the species; its sort is unchecked against measurements", "r²SCAN": -0.41, "RPBE": -0.37, "PBEsol": -0.35}], "agreement": {"margin": 0.1, "all methods": {"on_each_member's_sign": {"agree": 2, "disagree": 0}, "on_each_pair's_order": {"agree": 0, "disagree": 0, "too_close_to_tell": 1}}, "RPBE against r²SCAN": {"on_each_member's_sign": {"agree": 2, "disagree": 0}, "on_each_pair's_order": {"agree": 0, "disagree": 0, "too_close_to_tell": 1}, "mean_difference": 0.03, "mean_absolute_difference_as_percent_of_the_mean_size": 8.3, "mean_absolute_difference_in_changes_between_members_as_percent_of_their_mean_size": null}, "PBEsol against r²SCAN": {"on_each_member's_sign": {"agree": 2, "disagree": 0}, "on_each_pair's_order": {"agree": 0, "disagree": 0, "too_close_to_tell": 1}, "mean_difference": 0.05, "mean_absolute_difference_as_percent_of_the_mean_size": 13.9, "mean_absolute_difference_in_changes_between_members_as_percent_of_their_mean_size": null}}}]}